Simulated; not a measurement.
{"formula": "LuCuS2", "space_group": "P3m1", "property": "electronic permittivity and Born charges", "method": {"name": "HSE06 perturbation theory, with the ions held, on the structure from r²SCAN", "program": "dft", "known_error": "In our tests of HSE06 on 19 crystals without moments, the electronic permittivity was typically 2% from the measured one, and at worst 35% too low."}, "notes": ["The indices and the reflectance, at normal incidence, hold well below the gap and above the vibrations, and the polarisability is by Clausius and Mossotti's relation. A single permittivity is a mean over directions, and the single index and the reflectance follow from the mean electronic permittivity. The principal indices are listed lowest first, and the birefringence is their spread.", "Tensors have x along a and y in the plane of a and b, and a Born tensor is that of the atom at its site's listed position, with a row for each direction of the field. An element's sites are numbered in the structure's order.", "The structure's stability wasn't tested in HSE06.", "The remaining notes are on the crystal's structure and ground state.", "r²SCAN puts Cu's and Ag's filled d levels too high, so such a compound's gap is typically 0.6 to 1.1 eV too narrow, and can close."], "values": {"electronic_permittivity": 6.7, "refractive_index": 2.59, "principal_refractive_indices": [2.553, 2.605, 2.605], "birefringence": 0.052, "reflectance_below_the_gap": 0.196, "electronic_polarisability_Å3_per_formula_unit": 12.1, "electronic_permittivity_tensor": [[6.79, 0, 0], [0, 6.79, 0], [0, 0, 6.52]], "born_charges_e": [{"site": "Lu", "mean": 3.68, "tensor": [[4.08, 0, 0], [0, 4.08, 0], [0, 0, 2.89]]}, {"site": "Cu", "mean": 0.78, "tensor": [[0.77, 0, 0], [0, 0.77, 0], [0, 0, 0.81]]}, {"site": "S1", "mean": -2.25, "tensor": [[-2.33, 0, 0], [0, -2.33, 0], [0, 0, -2.08]]}, {"site": "S2", "mean": -2.22, "tensor": [[-2.52, 0, 0], [0, -2.52, 0], [0, 0, -1.62]]}]}, "structure": {"cell": {"a": 3.839, "c": 6.069}, "sites": [["Lu", "1a", 0, 0, 0], ["Cu", "1b", "1/3", "2/3", 0.3935], ["S", "1b", "1/3", "2/3", 0.7696], ["S", "1c", "2/3", "1/3", 0.267]], "relaxed_in": "r²SCAN", "starting_structure": "a calculated one from the Materials Project"}, "ground_state": {"method": "r²SCAN", "program": "dft", "energy_above_hull_meV_per_atom": 0, "magnetic_order": "none"}, "run_times": {"this_property": ["HSE06 single point (4 atoms, 75 k-points): 9 s on 16 vCPUs (AMD EPYC).", "HSE06 DFPT permittivity and Born charges with their ground state (4 atoms, 75 k-points, 600-point k-mesh for the field's response in a reduced basis, 864-point k-mesh for the sum of the electric susceptibility, 18-point k-mesh for the exact exchange in that response): 5.9 min on 16 vCPUs (AMD EPYC).", "Together these used 97 vCPU-minutes."]}}